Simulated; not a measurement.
{"formula": "Mg2HfO4", "space_group": "C2/m", "property": "point defect", "of": {"defect": "Li on Mg's site"}, "method": {"name": "HSE06 supercell at one k-point, with the atoms held where r²SCAN left them after a search in PBEsol, and corrected for its size", "program": "VASP 6.6.1, with our DFT code for the band gap and the permittivities, and pydefect 0.10.1 for the correction", "known_error": "Only two deep acceptors' levels were checked, which were 0.06 and 0.13 eV deeper than measured; it binds localised holes less deeply than our study in r²SCAN, by up to 2 eV in the widest gaps."}, "notes": ["Charges from +1 to −1 were calculated, in a supercell of 63 atoms whose images lie 9.8 Å apart. There, at one mean-value k-point, away from Γ, VASP relaxed nine defect structures with PBEsol, and then, with r²SCAN, the best at each charge that the defect held. A relaxation stops, often at its first step in the second functional, once it is predicted to gain under 4 meV more in the first or 8 meV in the second, and that gain is counted. One that runs out of steps may have up to 50 meV left. The size correction (after Kumagai and Oba) uses a static permittivity of 5.6 to 19.1 by axis.", "Only the nearest neighbours are listed, so longer bonds may be left out.", "The remaining notes are on the crystal's structure and ground state.", "The gap in r²SCAN is typically 20 to 30% too narrow, by our tests."], "caution": "Some of these results are doubtful; see the notes after them.", "values": {"host_band_gap_eV": 5.49, "stable_charges": [0, -1], "further_charges_may_be_stable": true, "transition_levels": [{"charges": "0/-1", "above_valence_band_eV": 0.74, "below_conduction_band_eV": 4.75}]}, "structure": {"cell": {"a": 10.979, "b": 3.302, "c": 5.133, "beta": 106.39}, "sites": [["Mg", "4i", 0.3538, 0, 0.4777], ["Hf", "2a", 0, 0, 0], ["O", "4i", 0.1628, 0, 0.3217], ["O", "4i", 0.4478, 0, 0.2057]], "relaxed_in": "r²SCAN", "starting_structure": "a calculated one from the Alexandria database"}, "ground_state": {"method": "r²SCAN", "program": "our DFT code", "energy_above_hull_meV_per_atom": 90, "magnetic_order": "none"}, "notes_on_the_results": {"notes": ["VASP then ran HSE06 on two of the defect's structures and on the perfect cell, with the atoms held. Those are the states that were stable in r²SCAN or might become so, and the hybrid hasn't tested any other charge. The valence-band top is the perfect cell's highest level, moved by r²SCAN's step from its k-point to the true top, and the gap of 5.5 eV is HSE06's by our DFT code. These values leave out spin–orbit coupling, which hardly changes the ground state's gap.", "As the Fermi level rises through the gap, the defect's charge goes from 0 to −1. (0/−1) lies 0.74 eV above the valence-band top and 4.75 eV below the conduction-band bottom. No positive state was found to be stable in the gap (but no starting structure put a second hole into the first one's distortion).", "Counting from the valence-band top, the study from r²SCAN's energies, in the same gap, has (0/−1) at 1.36 eV. That study's energy at a charge of 0 isn't plain r²SCAN's, whose self-interaction tends to spread a carrier. The trapped hole's energy is taken from its orbital, as calculated in the same structure without that carrier.", "At a charge of −1, it has 5 O at 2.00 to 2.52 Å, where Mg had 5 O at 1.96 to 2.32 Å. At a charge of 0, with one unpaired electron and 73% of the atoms' spin on one O, it has 4 O at 1.95 to 2.01 Å, where Mg had 5 O at 1.96 to 2.32 Å (of which 1 O is now 2.70 Å away).", "With self-interaction taken out, the study in r²SCAN traps a hole 1.36 eV from the valence-band top, at a charge of 0. Methods can differ by half an eV or more on such a carrier, even on one structure.", "HSE06 often makes so wide a gap too narrow, by a few tenths of an eV or, in the widest, by over 2 eV, so levels may lie further from one edge or both than is given, and one just inside the true gap may be missed."]}, "run_times": {"this_property": ["Our DFT code, r²SCAN single point (7 atoms, 120 k-points): 6 s on 4 vCPUs (AMD EPYC).", "Our DFT code, HSE06 single point with band energies (7 atoms, 72 k-points, bands at 1 k-point): 24 s on 16 vCPUs (AMD EPYC).", "Our DFT code, r²SCAN single point with band energies (7 atoms, 225 k-points, bands at 4 k-points): 8 s on 4 vCPUs (AMD EPYC).", "Our DFT code, r²SCAN DFPT Γ-point phonons, permittivity and Born charges with their ground state (7 atoms, 120 k-points, further k-points of its own for the field's response): 14 s on 16 vCPUs (AMD EPYC).", "pydefect, finite-size charge corrections, 18 runs: 2 to 4 s each on 4 vCPUs (AMD EPYC), summing to 54 s.", "Its runs, timed or not, include those on the perfect crystal, and the semilocal search for the defect's structures."]}}